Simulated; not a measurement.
{"material": "Ga(010) on BaF₂(111) (fluorite structure)", "family": "metal films on oxides and halides", "design": {"metal": "Ga(010)", "substrate": "BaF2(111)"}, "interface": "Ga(010) on BaF₂(111) (fluorite structure)", "metal_structure": "α-gallium", "model": "A clean film on a clean face, at 0 K. It is strained to a common cell with at least six of its atoms to a layer, and never to a smaller one or a multiple of that, even where the two lattices match, so it usually meets the face at many different sites. The work of adhesion is the work to part them, or twice the metal's surface energy if that is less. The contact angle follows from it by the Young–Dupré equation.", "method": "r²SCAN+rVV10 with PAW at 450 eV, in the DFT code. The learned potential PET-MAD searched for the face's reconstruction and the film's placing, and DFT relaxed the lowest that it found, with the ceramic's lower half held and the film's outer layers rigid. There is no dipole correction. Each material's crystal and surface energy, and an insulator's band edges, were calculated once beforehand, and aren't among this design's timed runs.", "check_against_measurements": {"summary": "The work of adhesion was compared with published wetting, mostly read at second hand (Harding 1970, Ogino 1973, Li 1992, Gladkikh 2015, and others). Nearly all is of liquid drops, whose works were divided by 0.78, the median ratio of the liquids' measured tensions to the calculated surface energies. On 46 pairs, changes were 0.73 J/m² off, against 0.84 for predicting none, but changes of substrate alone were no better than predicting none, and Fe, Co and Ni on silica came out about 1 J/m² too low. So the least change is supported only for a change of metal. A single contact angle, fitted to all pairs, does better, at 0.60. Pairs that reacted in the laboratory were left out, though some are allowed here, such as Ti on MgO. The angle was not scored, and the height and the barrier are unchecked. Three pairs that were found later, on Y₂O₃ and BaTiO₃, were missed by 0.4 to 0.6 J/m², and leave those figures nearly as they are. Only 16 of the listed crystals were compared, so the rest are unchecked, as are films of Sb, Bi and compounds.", "properties": {"work of adhesion": {"bar": "missed, with an error in a change of 0.73 J/m² where at most 0.45 was allowed, and 73% of signs right where 80% were needed", "least_change_taken_as_resolved": "0.8 J/m²"}}, "failed": {"a work of adhesion's change between two substrates": "an error in a change of 0.68 J/m², against a bar of 0.45 and 0.60 for predicting no change"}}, "caution": "Some of these results are doubtful; see the notes after them.", "work_of_adhesion_J_per_m2": 0.36, "work_to_part_J_per_m2": 0.36, "work_to_part_before_sides_relax_J_per_m2": 0.86, "work_to_part_by_PET_MAD_J_per_m2": 0.34, "given_back_as_sides_relax_J_per_m2": {"film": 0.09, "ceramic": 0.4}, "contact_angle_degrees": 137, "metal_surface_energy_J_per_m2": 1.32, "ceramic_surface_energy_mean_of_both_faces_J_per_m2": 0.43, "first_layer_above_highest_ceramic_atom_angstrom": 1.67, "first_layer_to_nearest_ceramic_atom": {"Ga–F": {"least_angstrom": 1.98, "mean_angstrom": 3.09, "film_atoms": 10, "film_atoms_near_the_least": 3, "near_means_within_angstrom": 0.35}, "Ga–Ba": {"least_angstrom": 3.41, "mean_angstrom": 3.79, "film_atoms": 10, "film_atoms_near_the_least": 4, "near_means_within_angstrom": 0.35}}, "in_the_top_angstrom_of_a_cell_of_the_bare_face": "1 F and 1 Ba", "area_angstrom2": 98.6, "film_principal_strains": [0.0082, -0.0233], "angle_as_laid_between_film_shortest_in_plane_bond_and_face_shortest_repeat_degrees": 25.6, "k_mesh": [6, 1, 1], "electron_barrier_with_HSE06_edges_eV": 3.25, "ceramic_HSE06_gap_on_its_mesh_eV": 8.87, "barrier_range_over_the_middle_atoms_eV": 0.65, "barrier_definition": "The bulk's HSE06 conduction edge, lined up on the electrostatic potential at the slab's middle atoms, less the slab's r²SCAN+rVV10 Fermi level. The range is the span of those atoms' line-ups. That span is between single sites of a thin, relaxed slab, and isn't the mean's error. In 173 test designs the innermost atoms alone moved the mean by at most about 0.25 eV.", "bulk_HSE06_and_r2SCAN_edges_seconds_on_16_CPUs": 5, "crystals": ["Ga is indexed in Cmce, with a = 4.461 Å, b = 7.564 Å, c = 4.491 Å, as DFT relaxed it."], "structure_relaxed_by_PET_MAD": {"cell_angstrom": [[4.357, 0.0, 0.0], [0.0, 22.639, 0.0], [0.0, 0.0, 31.496]], "elements": ["F", "F", "F", "F", "F", "F", "Ba", "Ba", "Ba", "Ba", "Ba", "Ba", "F", "F", "F", "F", "F", "F", "F", "F", "F", "F", "F", "F", "Ba", "Ba", "Ba", "Ba", "Ba", "Ba", "F", "F", "F", "F", "F", "F", "F", "F", "F", "F", "F", "F", "Ba", "Ba", "Ba", "Ba", "Ba", "Ba", "F", "F", "F", "F", "F", "F", "Ga", "Ga", "Ga", "Ga", "Ga", "Ga", "Ga", "Ga", "Ga", "Ga", "Ga", "Ga", "Ga", "Ga", "Ga", "Ga", "Ga", "Ga", "Ga", "Ga", "Ga", "Ga", "Ga", "Ga", "Ga", "Ga", "Ga", "Ga", "Ga", "Ga", "Ga", "Ga", "Ga", "Ga", "Ga", "Ga", "Ga", "Ga", "Ga", "Ga", "Ga", "Ga", "Ga", "Ga", "Ga", "Ga", "Ga", "Ga", "Ga", "Ga", "Ga", "Ga", "Ga", "Ga", "Ga", "Ga", "Ga", "Ga", "Ga", "Ga"], "positions_angstrom": [[0.006, 17.608, 5.5], [2.184, 21.381, 5.5], [0.006, 10.062, 5.5], [2.184, 13.835, 5.5], [0.006, 2.515, 5.5], [2.184, 6.288, 5.5], [2.18, 16.35, 6.322], [0.002, 20.123, 6.322], [2.18, 8.804, 6.322], [0.002, 12.577, 6.322], [2.18, 1.257, 6.322], [0.002, 5.03, 6.322], [0.006, 15.093, 7.232], [2.184, 18.866, 7.232], [0.006, 7.547, 7.232], [2.184, 11.32, 7.232], [0.006, 0.0, 7.232], [2.184, 3.774, 7.232], [2.18, 16.351, 8.972], [0.002, 20.124, 8.972], [2.18, 8.805, 8.972], [0.002, 12.578, 8.972], [2.18, 1.259, 8.972], [0.002, 5.032, 8.972], [0.0, 15.092, 9.886], [2.178, 18.866, 9.886], [0.0, 7.546, 9.886], [2.178, 11.319, 9.886], [0.0, 0.0, 9.886], [2.178, 3.773, 9.886], [0.005, 17.571, 10.835], [2.182, 21.335, 10.778], [0.003, 10.081, 10.835], [2.183, 13.876, 10.915], [0.002, 2.541, 10.848], [2.182, 6.297, 10.837], [0.005, 15.094, 12.679], [2.182, 18.649, 12.593], [0.004, 7.305, 12.657], [2.176, 11.532, 12.687], [0.002, 22.626, 12.496], [2.178, 3.812, 12.656], [0.002, 17.637, 13.466], [2.178, 21.354, 13.398], [0.001, 9.999, 13.429], [2.185, 13.931, 13.565], [0.001, 2.392, 13.48], [2.183, 6.241, 13.511], [2.206, 16.281, 14.987], [0.001, 20.079, 14.001], [2.18, 8.8, 13.579], [0.013, 13.622, 15.178], [2.179, 1.191, 14.05], [0.004, 4.845, 15.086], [2.196, 25.386, 16.759], [2.196, 21.109, 16.989], [2.206, 16.591, 16.97], [2.207, 11.572, 16.687], [2.197, 30.037, 16.859], [4.371, 27.006, 16.993], [4.374, 22.534, 16.579], [4.383, 18.178, 16.882], [4.374, 13.23, 17.091], [4.372, 31.505, 16.714], [2.204, 23.271, 18.427], [2.202, 18.823, 18.44], [2.197, 14.058, 18.32], [2.216, 9.526, 18.408], [2.197, 27.786, 18.365], [4.381, 24.7, 18.366], [4.378, 20.392, 18.374], [4.382, 15.712, 18.334], [4.398, 11.012, 18.428], [4.38, 29.4, 18.391], [4.376, 25.496, 20.789], [4.376, 20.968, 20.789], [4.376, 16.44, 20.789], [4.376, 11.913, 20.789], [4.376, 30.024, 20.789], [2.198, 26.99, 20.789], [2.198, 22.462, 20.789], [2.198, 17.934, 20.789], [2.198, 13.407, 20.789], [2.198, 31.518, 20.789], [4.376, 23.232, 22.214], [4.376, 18.704, 22.214], [4.376, 14.176, 22.214], [4.376, 9.649, 22.214], [4.376, 27.76, 22.214], [2.198, 24.726, 22.214], [2.198, 20.198, 22.214], [2.198, 15.67, 22.214], [2.198, 11.143, 22.214], [2.198, 29.254, 22.214], [2.198, 25.496, 24.571], [2.198, 20.968, 24.571], [2.198, 16.44, 24.571], [2.198, 11.913, 24.571], [2.198, 30.024, 24.571], [4.376, 26.99, 24.571], [4.376, 22.462, 24.571], [4.376, 17.934, 24.571], [4.376, 13.407, 24.571], [4.376, 31.518, 24.571], [2.198, 23.232, 25.996], [2.198, 18.704, 25.996], [2.198, 14.176, 25.996], [2.198, 9.649, 25.996], [2.198, 27.76, 25.996], [4.376, 24.726, 25.996], [4.376, 20.198, 25.996], [4.376, 15.67, 25.996], [4.376, 11.143, 25.996], [4.376, 29.254, 25.996]]}, "structure_relaxed_by_DFT": {"cell_angstrom": [[4.357, 0.0, 0.0], [0.0, 22.639, 0.0], [0.0, 0.0, 31.496]], "elements": ["F", "F", "F", "F", "F", "F", "Ba", "Ba", "Ba", "Ba", "Ba", "Ba", "F", "F", "F", "F", "F", "F", "F", "F", "F", "F", "F", "F", "Ba", "Ba", "Ba", "Ba", "Ba", "Ba", "F", "F", "F", "F", "F", "F", "F", "F", "F", "F", "F", "F", "Ba", "Ba", "Ba", "Ba", "Ba", "Ba", "F", "F", "F", "F", "F", "F", "Ga", "Ga", "Ga", "Ga", "Ga", "Ga", "Ga", "Ga", "Ga", "Ga", "Ga", "Ga", "Ga", "Ga", "Ga", "Ga", "Ga", "Ga", "Ga", "Ga", "Ga", "Ga", "Ga", "Ga", "Ga", "Ga", "Ga", "Ga", "Ga", "Ga", "Ga", "Ga", "Ga", "Ga", "Ga", "Ga", "Ga", "Ga", "Ga", "Ga", "Ga", "Ga", "Ga", "Ga", "Ga", "Ga", "Ga", "Ga", "Ga", "Ga", "Ga", "Ga", "Ga", "Ga", "Ga", "Ga", "Ga", "Ga", "Ga", "Ga"], "positions_angstrom": [[0.006, 17.608, 5.5], [2.184, 21.381, 5.5], [0.006, 10.062, 5.5], [2.184, 13.835, 5.5], [0.006, 2.515, 5.5], [2.184, 6.288, 5.5], [2.18, 16.35, 6.322], [0.002, 20.123, 6.322], [2.18, 8.804, 6.322], [0.002, 12.577, 6.322], [2.18, 1.257, 6.322], [0.002, 5.03, 6.322], [0.006, 15.093, 7.232], [2.184, 18.866, 7.232], [0.006, 7.547, 7.232], [2.184, 11.32, 7.232], [0.006, 0.0, 7.232], [2.184, 3.774, 7.232], [2.18, 16.351, 8.972], [0.002, 20.124, 8.972], [2.18, 8.805, 8.972], [0.002, 12.578, 8.972], [2.18, 1.259, 8.972], [0.002, 5.032, 8.972], [0.0, 15.092, 9.886], [2.178, 18.866, 9.886], [0.0, 7.546, 9.886], [2.178, 11.319, 9.886], [0.0, 0.0, 9.886], [2.178, 3.773, 9.886], [0.001, 17.571, 10.809], [2.179, 21.34, 10.734], [0.0, 10.082, 10.787], [2.18, 13.877, 10.872], [0.001, 2.543, 10.811], [2.179, 6.296, 10.797], [0.006, 15.088, 12.627], [2.182, 18.624, 12.553], [0.002, 7.309, 12.596], [2.18, 11.55, 12.615], [0.003, 22.64, 12.457], [2.182, 3.855, 12.594], [0.005, 17.631, 13.48], [2.182, 21.364, 13.358], [0.002, 10.011, 13.384], [2.185, 13.938, 13.564], [0.003, 2.43, 13.454], [2.18, 6.262, 13.51], [2.186, 16.312, 14.874], [0.004, 20.076, 13.871], [2.181, 8.814, 13.471], [0.009, 13.588, 15.103], [2.182, 1.22, 13.905], [0.011, 4.883, 14.974], [2.192, 25.404, 16.711], [2.192, 21.113, 16.858], [2.191, 16.602, 16.919], [2.19, 11.489, 16.52], [2.193, 30.052, 16.836], [4.372, 26.976, 16.906], [4.371, 22.514, 16.432], [4.37, 18.153, 16.915], [4.366, 13.175, 17.042], [4.372, 31.459, 16.576], [2.194, 23.261, 18.334], [2.193, 18.891, 18.406], [2.19, 14.049, 18.214], [2.197, 9.544, 18.344], [2.195, 27.794, 18.269], [4.373, 24.636, 18.34], [4.371, 20.433, 18.287], [4.37, 15.681, 18.266], [4.375, 10.956, 18.377], [4.372, 29.372, 18.328], [4.376, 25.515, 20.73], [4.376, 20.987, 20.73], [4.376, 16.459, 20.73], [4.376, 11.931, 20.73], [4.376, 30.042, 20.73], [2.197, 27.009, 20.73], [2.197, 22.481, 20.73], [2.197, 17.953, 20.73], [2.197, 13.425, 20.73], [2.197, 31.536, 20.73], [4.376, 23.251, 22.155], [4.376, 18.723, 22.155], [4.376, 14.195, 22.155], [4.376, 9.667, 22.155], [4.376, 27.778, 22.155], [2.197, 24.745, 22.155], [2.197, 20.217, 22.155], [2.197, 15.689, 22.155], [2.197, 11.161, 22.155], [2.197, 29.272, 22.155], [2.197, 25.515, 24.512], [2.197, 20.987, 24.512], [2.197, 16.459, 24.512], [2.197, 11.931, 24.512], [2.197, 30.042, 24.512], [4.376, 27.009, 24.512], [4.376, 22.481, 24.512], [4.376, 17.953, 24.512], [4.376, 13.425, 24.512], [4.376, 31.536, 24.512], [2.197, 23.251, 25.937], [2.197, 18.723, 25.937], [2.197, 14.195, 25.937], [2.197, 9.667, 25.937], [2.197, 27.778, 25.937], [4.376, 24.745, 25.937], [4.376, 20.217, 25.937], [4.376, 15.689, 25.937], [4.376, 11.161, 25.937], [4.376, 29.272, 25.937]]}, "notes_on_the_results": {"warnings": ["The ceramic's top, from which the height is taken, is at its highest F, and 0.85 Å above the bare face's. Of the atoms in its outer 1 Å, 3 of 6 F have risen by 0.63 to 0.87 Å, 1 of 6 Ba has risen by 0.13 Å and 3 of 6 F have sunk by 0.33 to 0.73 Å. The rest have kept their heights within 0.1 Å.", "Ga(010) is a costly face of α-Ga (1.32 J/m², against 0.75 for (100) by the same method), so it overstates how strongly gallium can hold."]}, "run_times": ["search of a film's placings with PET-MAD (114 atoms): 157 s on 16 vCPUs (AMD EPYC).", "r²SCAN+rVV10 relaxation of a slab, 5 runs (54 to 114 atoms): 17 to 573 s each on 16 vCPUs (AMD EPYC, Intel Xeon).", "r²SCAN+rVV10 levels of a slab (114 atoms): 97 s on 16 vCPUs (AMD EPYC)."]}